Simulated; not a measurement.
{"formula": "Cd2B2O5", "space_group": "P-1", "property": "point defect", "of": {"defect": "interstitial O"}, "method": {"name": "HSE06 supercell at one k-point, with the atoms held where r²SCAN left them after a search in PBEsol, and corrected for its size", "program": "VASP 6.6.1, with our DFT code for the band gap and the permittivities, and pydefect 0.10.1 for the correction", "known_error": "This sort of defect wasn't checked systematically, but donors' levels deeper than 0.1 eV were 0.3 eV from measured ones on average, and anion vacancies' 0.5 eV; it binds localised holes less deeply than our study in r²SCAN, by up to 2 eV in the widest gaps."}, "notes": ["Charges from +2 to −2 were calculated, in a supercell of 90 atoms whose images lie 9.5 Å apart. There, at one mean-value k-point, away from Γ, VASP relaxed 16 defect structures with PBEsol, and then, with r²SCAN, the best at each charge that the defect held. A relaxation stops, often at its first step in the second functional, once it is predicted to gain under 4 meV more in the first or 8 meV in the second, and that gain is counted. One that runs out of steps may have up to 50 meV left. The size correction (after Kumagai and Oba) uses a static permittivity of 7.3 to 11.0 by axis.", "Each charge's spin was chosen at a k-point that splits degenerate levels, and in PBEsol unless another came close there, so a higher one may be the true one. Only its likeliest places were calculated, so a lower one may have been missed. Only the nearest neighbours are listed, so longer bonds may be left out.", "The remaining notes are on the crystal's structure and ground state.", "The gap in r²SCAN is typically 20 to 30% too narrow, by our tests."], "caution": "Some of these results are doubtful; see the notes after them.", "values": {"host_band_gap_eV": 4.36, "stable_charges": [1, 0, -2], "transition_levels": [{"charges": "+1/0", "above_valence_band_eV": 0.83, "below_conduction_band_eV": 3.52}, {"charges": "0/-2", "above_valence_band_eV": 1.96, "below_conduction_band_eV": 2.4}]}, "structure": {"cell": {"a": 3.45, "b": 6.372, "c": 9.965, "alpha": 105.72, "beta": 90.78, "gamma": 91.82}, "sites": [["Cd", "2i", 0.2257, 0.3473, 0.0924], ["Cd", "2i", 0.2495, 0.7764, 0.6255], ["B", "2i", 0.3227, 0.8745, 0.1813], ["B", "2i", 0.3284, 0.3274, 0.656], ["O", "2i", 0.2007, 0.0802, 0.1981], ["O", "2i", 0.2569, 0.2922, 0.5177], ["O", "2i", 0.2713, 0.705, 0.0645], ["O", "2i", 0.2737, 0.524, 0.7495], ["O", "2i", 0.4767, 0.1527, 0.6999]], "relaxed_in": "r²SCAN", "starting_structure": "a measured one from the Crystallography Open Database"}, "ground_state": {"method": "r²SCAN", "program": "our DFT code", "energy_above_hull_meV_per_atom": 0, "magnetic_order": "none"}, "notes_on_the_results": {"notes": ["VASP then ran HSE06 on five of the defect's structures and on the perfect cell, with the atoms held. Those are the states that were stable in r²SCAN or might become so, and the hybrid hasn't tested any other charge. The valence-band top is the perfect cell's highest level, moved by r²SCAN's step from its k-point to the true top, and the gap of 4.4 eV is HSE06's by our DFT code.", "As the Fermi level rises through the gap, the defect's charge goes from +1 to 0, then −2. (+1/0) lies 0.83 eV above the valence-band top and 3.52 eV below the conduction-band bottom. (0/−2) lies 1.96 eV above the valence-band top and 2.40 eV below the conduction-band bottom. It takes more than one electron at once (negative U), and there the charge −1 lies 0.48 eV higher.", "Counting from the valence-band top, the study from r²SCAN's energies, in the same gap, has (+1/0) at 0.94 eV; (0/−1) at 1.95 eV; (−1/−2) at 1.96 eV. That study's energy at a charge of −1 isn't plain r²SCAN's, whose self-interaction tends to spread a carrier. The trapped hole's energy is taken from its orbital, as calculated in the same structure without that carrier.", "At a charge of −2, it has 3 B at 1.53 to 1.61 Å, and one O atom has moved 1.0 Å away from it. At a charge of 0, it has 1 O at 1.48 Å. At a charge of +1, with one unpaired electron and 62% of the atoms' spin on one O, it has 1 O at 1.38 Å.", "At a charge of +1, HSE06 leaves a force of 2.1 eV/Å, net of any in the perfect cell, on an atom, so that state might gain up to some tenths of an eV by relaxing. With self-interaction taken out, the study in r²SCAN traps a hole 1.96 eV from the valence-band top, at a charge of −1. Methods can differ by half an eV or more on such a carrier, even on one structure.", "In the study in r²SCAN, the last hole at a charge of +1 is bound hardly more deeply, if at all, than one that traps itself in the perfect crystal, which gains 0.81 eV with its self-interaction avoided. So it may belong or pass to the host, and that charge may not be stable. HSE06 often makes so wide a gap too narrow, by a few tenths of an eV or, in the widest, by over 2 eV, so levels may lie further from one edge or both than is given, and one just inside the true gap may be missed."]}, "run_times": {"this_property": ["Our DFT code, r²SCAN single point (18 atoms, 48 k-points): 14 s on 4 vCPUs (Intel Xeon 6975P-C).", "Our DFT code, HSE06 single point with band energies (18 atoms, 30 k-points, bands at 1 k-point): 91 s on 16 vCPUs (Intel Xeon).", "Our DFT code, r²SCAN single point with band energies (18 atoms, 96 k-points, bands at 4 k-points): 32 s on 4 vCPUs (Intel Xeon 6975P-C).", "Our DFT code, r²SCAN DFPT Γ-point phonons, permittivity and Born charges with their ground state (18 atoms, 48 k-points, further k-points of its own for the field's response): 6 s on one H100 GPU.", "pydefect, finite-size charge corrections, 28 runs: 1 to 5 s each on 4 vCPUs, summing to 74 s.", "Its runs, timed or not, include those on the perfect crystal, and the semilocal search for the defect's structures."]}}